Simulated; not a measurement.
{"formula": "ZrCo6Ge6", "space_group": "P6/mmm", "property": "electric field gradients and quadrupole couplings", "method": {"name": "r²SCAN", "program": "dft", "known_error": "In our tests on 74 crystals, 83 quadrupole couplings of various elements lay typically 10% from the measured ones, and within 25% four times in five, though small ones can be far off."}, "notes": ["The gradients are for atoms at rest. Vzz is the tensor's principal value of largest size. A coupling is the size of eQVzz/h, for the isotope's tabulated quadrupole moment Q (Stone, IAEA, INDC(NDS)-0833, 2021). A site's number counts its element's sites in the structure's order.", "The remaining notes are on the crystal's structure and ground state.", "r²SCAN puts the magnetic metals Cr, Fe and Co too low in energy beside many of their compounds, so one that has been made can seem unstable, most of all where that element is among its competing phases."], "caution": "Some of these results are doubtful; see the notes after them.", "structure": {"cell": {"a": 5.021, "c": 7.684}, "sites": [["Zr", "1a", 0, 0, 0], ["Co", "6i", 0.5, 0, 0.2504], ["Ge", "2c", "1/3", "2/3", 0], ["Ge", "2d", "1/3", "2/3", 0.5], ["Ge", "2e", 0, 0, 0.3404]], "relaxed_in": "r²SCAN", "starting_structure": "a measured one from the Crystallography Open Database"}, "values": {"sites": {"Zr": {"Vzz_1e21_V_per_m2": -6.48, "asymmetry": 0.0, "isotope": "91Zr", "quadrupole_coupling_size_MHz": 27.6, "highest_NQR_line_MHz": 8.28}, "Co": {"Vzz_1e21_V_per_m2": -1.08, "asymmetry": 0.9, "Vzz_axis": "along c", "isotope": "59Co", "quadrupole_coupling_size_MHz": 10.9, "highest_NQR_line_MHz": 2.14}, "Ge1": {"Vzz_1e21_V_per_m2": -9.98, "asymmetry": 0.0, "isotope": "73Ge", "quadrupole_coupling_size_MHz": 47.3, "highest_NQR_line_MHz": 7.88}, "Ge2": {"Vzz_1e21_V_per_m2": -16.2, "asymmetry": 0.0, "isotope": "73Ge", "quadrupole_coupling_size_MHz": 76.8, "highest_NQR_line_MHz": 12.8}, "Ge3": {"Vzz_1e21_V_per_m2": -10.9, "asymmetry": 0.0, "isotope": "73Ge", "quadrupole_coupling_size_MHz": 51.4, "highest_NQR_line_MHz": 8.57}}}, "ground_state": {"method": "r²SCAN", "program": "dft", "energy_above_hull_meV_per_atom": 60, "magnetic_order": "none"}, "notes_on_the_results": {"notes": ["By Löwdin's projections, Co's d orbitals hold 8.00 electrons, and dxy + dx²−y² − (dxz + dyz)/2 − dz² is −0.13, with z along the axis of Vzz. These counts move charge from anions to cations, so they compare only between sites with like neighbours, and to about 0.03 electron. A positive imbalance makes Vzz more positive, but uneven p orbitals, which aren't counted, often outweigh it.", "At Zr, Ge1, Ge2 and Ge3, a coarser mesh of k-points may change the gradient by up to a quarter, or by 0.04 × 10²¹ V/m² where it is small.", "Where the asymmetry is near 1, Vzz's sign and axis say little."]}, "run_times": {"this_property": ["r²SCAN single point with electric field gradients (13 atoms, 1,521 k-points): 10 s on 16 vCPUs (AMD EPYC).", "r²SCAN single point with electric field gradients (13 atoms, 700 k-points): 15 s on 4 vCPUs (AMD EPYC).", "r²SCAN single point (13 atoms, 700 k-points): 27 s on 4 vCPUs (AMD EPYC).", "Together these used 5.5 vCPU-minutes."]}}